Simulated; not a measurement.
{"formula": "CsHgAsS3", "space_group": "P2_1/c", "property": "lattice thermal conductivity", "of": {"temperature_K": 300}, "method": {"name": "the phonons' Boltzmann equation with three-phonon, four-phonon and isotope scattering, and wave-like tunnelling between branches, on forces from r²SCAN+rVV10", "program": "The DFT code, phono3py 4.13 and FourPhonon 1.3, with our own scripts for the force constants", "known_error": "In our test of r²SCAN near 300 K on 7 crystals with such strongly damped phonons, it was typically a factor of 1.4 from the measured value, and mostly too low."}, "notes": ["The conductivity is a mean over directions, for the perfect lattice as it is at 0 K, whether or not that survives to this temperature.", "The force constants were fitted to the forces in 70 randomly displaced supercells, with Born charges found by perturbation theory with r²SCAN.", "The strongest bonds set the cubic forces' share, which says little of a loosely held atom.", "The carriers' medians are weighted by the heat that each mode carries, and that of the free path needn't be the product of the other two. These medians follow whichever modes still carry the heat, so more scattering can raise them.", "Branches are counted from the lowest at each wavevector.", "The phonons' mesh has 225 wavevectors, and a listed mode's share of the heat is that of all its equivalent wavevectors together. The modes nearest Γ also stand for the longer waves that the mesh misses, so their shares, and those of the lowest frequencies, depend on the mesh. The four-phonon rates are sampled at random, so the lifetime and share of a mode that is scattered mostly that way can be far off.", "Tunnelling between branches is in the conductivity, and is left out of the shares of the heat and of the medians.", "Wavevectors q are in the reciprocal axes of the conventional cell.", "The values leave out spin–orbit coupling.", "The remaining notes are on the crystal's structure and ground state.", "The gap in r²SCAN+rVV10 is typically 20 to 30% too narrow, by our tests."], "caution": "Some of these results are doubtful; see the notes after them.", "values": {"conductivity_W_per_m_K": 0.45, "conductivity_by_axis_W_per_m_K": {"a": 0.37, "b": 0.56, "c": 0.49}, "principal_conductivities_W_per_m_K": [0.3, 0.5, 0.56], "isotopically_pure_conductivity_W_per_m_K": 0.45, "conductivity_in_100_nm_grains_W_per_m_K": 0.38, "conductivity_by_axis_within_one_100_nm_grain_W_per_m_K": {"a": 0.32, "b": 0.47, "c": 0.41}, "frequency_below_which_heat_is_carried_in_100_nm_grains_cm-1": {"50%": 21, "90%": 58}, "percent_of_heat_by_the_lowest_three_branches_in_100_nm_grains": 70, "lattice_thermal_diffusivity_mm2_per_s": 0.34, "isochoric_heat_capacity_MJ_per_m3_K": 1.32, "heat_carriers": {"median_free_path_nm": 19, "median_speed_km_per_s": 1.3, "median_lifetime_ps": 11, "percent_of_heat_capacity_that_carries_half_the_heat": 0.44}, "frequency_below_which_heat_is_carried_cm-1": {"50%": 19, "90%": 49}, "percent_of_heat_by_frequency_cm-1": {"0 to 20": 54, "20 to 30": 24, "30 to 40": 9, "40 to 50": 3, "50 to 60": 2, "60 to 70": 1, "70 to 80": 1, "80 to 90": 0, "over 90": 5}, "percent_of_heat_by_branch": {"1": 24, "2": 29, "3": 23, "4": 2, "5": 2, "6": 2, "7 to 72": 18}, "modes_that_carry_the_most_heat": [{"branch": 3, "at": "q = (0, 1/9, 0)", "equivalent_wavevectors": 2, "frequency_cm-1": 16, "speed_km_per_s": 2.8, "lifetime_ps": 29, "percent_of_heat": 5.7}, {"branch": 3, "at": "q = (0, 0, 1/5)", "equivalent_wavevectors": 2, "frequency_cm-1": 17, "speed_km_per_s": 2.6, "lifetime_ps": 25, "percent_of_heat": 5.1}, {"branch": 2, "at": "q = (0, 1/9, 1/5)", "equivalent_wavevectors": 4, "frequency_cm-1": 13, "speed_km_per_s": 1.6, "lifetime_ps": 31, "percent_of_heat": 3.7}, {"branch": 2, "at": "q = (0, 0, 1/5)", "equivalent_wavevectors": 2, "frequency_cm-1": 11, "speed_km_per_s": 1.6, "lifetime_ps": 46, "percent_of_heat": 3.6}, {"branch": 3, "at": "q = (0, 1/9, 1/5)", "equivalent_wavevectors": 4, "frequency_cm-1": 22, "speed_km_per_s": 2.3, "lifetime_ps": 13, "percent_of_heat": 3.4}, {"branch": 2, "at": "q = (1/5, 1/9, −1/5)", "equivalent_wavevectors": 4, "frequency_cm-1": 15, "speed_km_per_s": 1.7, "lifetime_ps": 22, "percent_of_heat": 3.2}, {"branch": 2, "at": "q = (1/5, 0, −1/5)", "equivalent_wavevectors": 2, "frequency_cm-1": 10, "speed_km_per_s": 1.6, "lifetime_ps": 34, "percent_of_heat": 2.6}, {"branch": 1, "at": "q = (0, 1/9, 1/5)", "equivalent_wavevectors": 4, "frequency_cm-1": 12, "speed_km_per_s": 1.4, "lifetime_ps": 27, "percent_of_heat": 2.6}], "heat_capacity_weighted_anharmonic_linewidth_percent_of_frequency": 5.3, "cubic_forces_at_classical_thermal_displacements_percent_of_harmonic": 22, "four_phonon_percent_of_heat_carrying_phonons_scattering": 16, "tunnelling_percent_of_conductivity": 24}, "structure": {"cell": {"a": 10.092, "b": 6.66, "c": 13.971, "beta": 131.58}, "sites": [["Cs", "4e", 0.1157, 0.2128, 0.181], ["Hg", "4e", 0.4843, 0.1523, 0.1371], ["As", "4e", 0.3997, 0.6422, 0.0332], ["S", "4e", 0.2188, 0.1105, 0.4809], ["S", "4e", 0.2558, 0.6972, 0.346], ["S", "4e", 0.3357, 0.6543, 0.6306]], "relaxed_in": "r²SCAN+rVV10", "starting_structure": "a measured one from the Crystallography Open Database"}, "ground_state": {"method": "r²SCAN+rVV10", "program": "dft", "energy_above_hull_meV_per_atom": 0, "magnetic_order": "none"}, "notes_on_the_results": {"notes": ["The direction of the lowest principal value lies 6° from the normal to b and c.", "The conductivity would be 16% higher without four-phonon scattering, and unchanged in the relaxation-time approximation.", "Our own correction for the longest sound waves, which phono3py's mesh samples poorly, gives 14% of the conductivity.", "The grains' walls are taken to scatter every phonon. The conductivity in grains includes 0.11 W/(m K) of tunnelling, which was calculated again with the walls' scattering added to the modes' widths. The values by axis within one grain include tunnelling.", "Tunnelling isn't calculated again for the mean values without four-phonon scattering and with one isotope of each element, but is held at 0.11 W/(m K).", "By the fitted force constants, the lowest optical mode at Γ is 23 cm⁻¹, with 80% of its kinetic energy on Hg; and the lowest mode of the waves that double the cell, at q = (1/2, 0, 1/2), is 16 cm⁻¹, moving the atoms mostly along b, with 50% of its kinetic energy on Hg, 18% on Cs, 18% on S and 14% on As. Under 40 cm⁻¹ the fit can be off by tens of cm⁻¹, and can hide a weak instability. A mode can be low because its atoms are heavy, so these shares needn't show which atom is held most loosely.", "At 300 K its phonons are strongly damped. Heat then also shifts their frequencies, which is left out, and can change the value by a third or more.", "A separate calculation of its harmonic spectrum, by frozen waves, found no imaginary mode at its own wavevectors."]}, "run_times": {"this_property": ["Drawing of randomly displaced supercells: 2 s on 4 vCPUs (Intel Xeon).", "r²SCAN+rVV10 single point, 74 runs: from 18 s (72 atoms, 4 k-points) to 3.1 min (120 atoms, 2×2×2 k-mesh) on 16 vCPUs (Intel Xeon), summing to 50 min.", "r²SCAN DFPT permittivity and Born charges with their ground state (24 atoms, 24 k-points, further k-points of its own for the field's response): 74 s on 16 vCPUs (Intel Xeon).", "phono3py and FourPhonon, phonon Boltzmann transport with three-phonon scattering and randomly sampled four-phonon processes, after a fit of force constants to given forces (24 atoms, 225 three-phonon q-points): 6.5 min on 16 vCPUs (AMD EPYC).", "Together these used 15 vCPU-hours."]}}